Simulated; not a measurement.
{"formula": "CoIr6Zn", "space_group": "C2/m", "property": "relaxed structure and formation energy", "method": {"name": "r²SCAN", "program": "dft", "known_error": "On magnetic metals in our tests, it missed measured formation enthalpies by 0.08 eV per atom and volumes by 2% on average. Its competing phases and elements may have used any of our builds. Put on one zero, their energies agreed within 0.13 meV per atom in nine of ten, but about one magnetic run in fifty ended in another state."}, "notes": ["A learned potential took the relaxation's first steps, and DFT finished it. No distortion of lower symmetry was looked for, except any that an order of spins or orbitals brings, so the crystal may be unstable against one.", "The values with spin–orbit coupling rest on a further run, with no atom moved and the spins started along c. All the others leave it out.", "The hull is built from a list of measured and predicted phases of these elements, in the same method. Most of those were relaxed by a learned potential and then loosely by DFT, which in a few left the potential's cell as it was.", "In our tests the cohesive energies of 22 transition metals missed by 0.4 eV per atom on average, and a compound carries its elements' errors in proportion.", "The states at the Fermi level are averaged over about 0.1 eV.", "A label such as Ir1 counts that element's sites, in the structure's order.", "The formation energy is relative to ferromagnetic fcc Co (lower in r²SCAN than its usual form), fcc Ir and hcp Zn.", "Our list of phases has no other structure of this formula, so none was compared.", "r²SCAN puts the magnetic metals Cr, Fe and Co too low in energy beside many of their compounds, so one that has been made can seem unstable, most of all where that element is among its competing phases. In our tests, the formation energies of CoSb, Co₂P, Zr₂Co, HfCo₂, FeGe, FeSi and Cr₃Si lay about 0.1 to 0.2 eV per atom above measured ones, but those of Pt's alloys with Cr or Fe (CrPt₃, FePt, FePt₃ and Fe₃Pt) lay about as far below.", "r²SCAN can give a metal moments that are too large, or that the real one lacks, and can choose the wrong order."], "caution": "Some of these results are doubtful; see the notes after them.", "structure": {"cell": {"a": 8.469, "b": 3.81, "c": 7.644, "beta": 116.86}, "sites": [["Co", "2a", 0, 0, 0], ["Ir", "4i", 0.2484, 0, 0.373], ["Ir", "4i", 0.2517, 0, 0.8771], ["Ir", "4i", 0.4996, 0, 0.7551], ["Zn", "2c", 0, 0, 0.5]], "relaxed_in": "r²SCAN", "before_relaxation": {"source": "a calculated one from the Alexandria database", "space_group": "C2/m", "cell": {"a": 8.55, "b": 3.83, "c": 7.687, "beta": 116.75}, "sites": [["Co", "2a", 0, 0, 0], ["Ir", "4i", 0.2489, 0, 0.3729], ["Ir", "4i", 0.2505, 0, 0.8767], ["Ir", "4i", 0.499, 0, 0.7577], ["Zn", "2c", 0, 0, 0.5]]}}, "values": {"formation_energy_eV_per_atom": -0.039, "energy_above_hull_meV_per_atom": 21, "cohesive_energy_eV_per_atom": 6.16, "band_gap_eV": 0.0, "states_at_fermi_level_per_eV_per_atom": 0.65, "unenhanced_sommerfeld_coefficient_mJ_per_K2_per_mol_of_atoms": 1.54, "density_g_per_cm3": 19.28, "volume_Å3_per_atom": 13.75, "magnetic_order": "antiferromagnetic", "kind_of_order_is_decided_in_this_method": false, "net_moment_μB_per_formula_unit": 0.0, "formation_energy_with_spin_orbit_eV_per_atom": -0.039, "band_gap_with_spin_orbit_eV": 0.0, "states_at_fermi_level_with_spin_orbit_per_eV_per_atom": 0.7, "dimensions_of_bonding": 3, "is_polar": false, "nearest_neighbours_Å": {"Ir–Ir": 2.64, "Co–Ir": 2.67, "Ir–Zn": 2.69}, "neighbours": {"Co": "12 Ir (10 at 2.67 and 2 at 2.69 Å) [cuboctahedron]", "Ir1": "1 Co at 2.67 Å, 8 Ir at 2.67 to 2.73 Å and 3 Zn at 2.69 Å [cuboctahedron]", "Ir2": "8 Ir at 2.64 to 2.70 Å, 3 Co (2 at 2.67 and 1 at 2.69 Å) and 1 Zn at 2.70 Å [cuboctahedron]", "Ir3": "8 Ir at 2.64 to 2.73 Å, 2 Co at 2.67 Å and 2 Zn at 2.73 Å [cuboctahedron]", "Zn": "12 Ir (6 at 2.69, 2 at 2.70 and 4 at 2.73 Å) [cuboctahedron]"}, "shortest_distances_of_other_pairs_Å": {"Co–Co": 3.81, "Zn–Zn": 3.81, "Co–Zn": 3.82}, "lowest_mixture_of_other_formulas": [{"formula": "Ir3Zn", "space_group": "Imm2", "share_of_atoms": 0.5, "formation_energy_eV_per_atom": -0.122, "structure_is_from": "OQMD"}, {"formula": "Ir", "share_of_atoms": 0.375}, {"formula": "Co", "share_of_atoms": 0.125}], "energy_above_that_mixture_meV_per_atom": 21}, "notes_on_the_results": {"notes": ["The magnetic order is undecided, since the lowest states are too close to rank with confidence."]}, "run_times": {"relaxation_and_ground_state": ["The learned potential PET-OMat, first guess at the structure, which DFT may not use (8 atoms): 10 s on 4 vCPUs (AMD EPYC).", "r²SCAN single point, 2 runs (8 atoms): 12 s (100 k-points, spin-polarised) and 14 s (400 k-points, light settings) on 4 vCPUs (AMD EPYC).", "r²SCAN single point, 14 runs (spin-polarised): from 9 s (8 atoms, 400 k-points, light settings) to 90 s (32 atoms, 168 k-points, light settings) on 16 vCPUs (AMD EPYC), summing to 5.6 min.", "r²SCAN relaxation (8 atoms, 400 k-points, spin-polarised, 5 steps): 19 s on 16 vCPUs (AMD EPYC).", "r²SCAN single point with band energies (16 atoms, 480 k-points, bands at 315 k-points, spin-polarised): 81 s on 16 vCPUs (AMD EPYC).", "r²SCAN single point with density of states (16 atoms, 96 k-points, 768-point k-mesh for the density of states, spin-polarised): 31 s on 16 vCPUs (AMD EPYC).", "r²SCAN+SOC single point with density of states (16 atoms, 96 k-points, 768-point k-mesh for the density of states): 2.1 min on 16 vCPUs (AMD EPYC).", "Together these used 2.7 vCPU-hours."]}}